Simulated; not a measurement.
{"formula": "K3Cr2P3S12", "space_group": "P2_1/c", "property": "relaxed structure and ground state", "method": {"name": "PBE+U (U = 2.8 eV on Cr)", "program": "dft", "in_general": "The crystal is relaxed with density functional theory in a plane-wave PAW code, using PBE+U, with spin. That is PBE, a GGA functional, with Dudarev's U of 2.4 eV on V, 2.8 eV on Cr, 3.9 eV on Mn, 3.5 eV on Fe, 3.32 eV on Co, 6.2 eV on Ni, 4.38 eV on Mo and 6.2 eV on W. DFT starts from a learned potential's guess (PET-MAD or PET-OMat) where that lies near the starting structure, and from the starting structure too where the guess goes far. A few collinear magnetic orders are tried wherever a moment survives, and the relaxation keeps the starting symmetry unless such an order, or an order of the orbitals, lowers it. All this is at 0 K, for perfectly ordered crystals, without zero-point energy, spin–orbit coupling or long-range dispersion forces. Each U acts on the metal's d orbitals, made orthogonal to its neighbours' orbitals. The values are those that Wang et al. use (2021, Sci. Rep. 11, 15496), but we refitted V's, Cr's and Fe's to measured enthalpies, since theirs act on other orbitals and are too strong on these. With a U the d electrons can settle in several states. So where a magnetic ion's electrons have a choice of orbitals, or a magnet has little or no gap, the DFT code searches for the lowest state within the cell. Where its orbitals have less symmetry than the crystal, the atoms are free to follow.", "caveats": ["The U was chosen for oxides and halides. In our tests with r²SCAN and its own U on 17 magnetic insulators of Cr to Ni with S, Se or Te, the gaps missed the measured ones by 0.6 eV on average with that U, and by 0.7 without. Those of Cr and Mn stayed too narrow, and those of FePS₃, La₂Co₂O₃Se₂ and NiS₂ became about 1 eV too wide. It also gave gaps of about 1.5 eV to NiS, which is probably a metal (Panda et al., arXiv:1311.7443), and to FeS as it relaxed from NiS's structure, though its real form has 0.04 (quoted by Ricci and Bousquet, arXiv:1511.01327).", "The reference energies of O₂, F₂, Cl₂ and each metal with a U, and most values of U, were fitted to measured formation enthalpies, which may have included this crystal's."]}, "notes": ["The U was chosen for oxides and halides. In our tests with r²SCAN and its own U on 17 magnetic insulators of Cr to Ni with S, Se or Te, the gaps missed the measured ones by 0.6 eV on average with that U, and by 0.7 without. Those of Cr and Mn stayed too narrow, and those of FePS₃, La₂Co₂O₃Se₂ and NiS₂ became about 1 eV too wide. It also gave gaps of about 1.5 eV to NiS, which is probably a metal (Panda et al., arXiv:1311.7443), and to FeS as it relaxed from NiS's structure, though its real form has 0.04 (quoted by Ricci and Bousquet, arXiv:1511.01327)."], "caution": "Some of these results are doubtful; see the notes after them.", "values": {"volume_Å3_per_atom": 29.17, "density_g_per_cm3": 1.99, "formation_energy_eV_per_atom": -0.752, "band_gap_eV": 1.74, "least_direct_gap_eV": 1.74, "magnetic_order": "ferromagnetic", "net_spin_moment_μB_per_formula_unit": 6.0, "largest_atomic_spin_moment_μB": 2.91}, "structure": {"cell": {"a": 10.071, "b": 12.811, "c": 19.758, "beta": 113.74}, "sites": [["K", "4e", 0.2226, 0.1107, 0.2167], ["K", "4e", 0.2687, 0.0613, 0.5422], ["K", "4e", 0.3003, 0.0868, 0.8636], ["Cr", "4e", 0.2339, 0.7431, 0.7968], ["Cr", "4e", 0.2255, 0.7262, 0.61], ["P", "4e", 0.0254, 0.1756, 0.3496], ["P", "4e", 0.236, 0.7336, 0.4544], ["P", "4e", 0.4825, 0.6468, 0.7564], ["S", "4e", 0.0661, 0.6716, 0.6742], ["S", "4e", 0.058, 0.6262, 0.0764], ["S", "4e", 0.075, 0.6066, 0.253], ["S", "4e", 0.1113, 0.6702, 0.8695], ["S", "4e", 0.1154, 0.6367, 0.4904], ["S", "4e", 0.2415, 0.1717, 0.3885], ["S", "4e", 0.301, 0.1458, 0.7025], ["S", "4e", 0.366, 0.6603, 0.4105], ["S", "4e", 0.3855, 0.5751, 0.654], ["S", "4e", 0.3637, 0.689, 0.0502], ["S", "4e", 0.3889, 0.7019, 0.2323], ["S", "4e", 0.3957, 0.5908, 0.8278]], "relaxed_in": "PBE+U (U = 2.8 eV on Cr)", "starting_structure": "a measured one from the Crystallography Open Database", "before_relaxation": {"space_group": "P2_1/c", "cell": {"a": 9.733, "b": 12.061, "c": 19.311, "beta": 112.65}, "sites": [["K", "4e", 0.2, 0.1284, 0.203], ["K", "4e", 0.279, 0.0841, 0.551], ["K", "4e", 0.29, 0.1001, 0.886], ["Cr", "4e", 0.218, 0.7272, 0.781], ["Cr", "4e", 0.2227, 0.7207, 0.6046], ["P", "4e", 0.027, 0.1618, 0.354], ["P", "4e", 0.244, 0.7408, 0.462], ["P", "4e", 0.487, 0.6349, 0.746], ["S", "4e", 0.064, 0.6675, 0.665], ["S", "4e", 0.071, 0.628, 0.067], ["S", "4e", 0.091, 0.607, 0.253], ["S", "4e", 0.103, 0.668, 0.876], ["S", "4e", 0.115, 0.609, 0.474], ["S", "4e", 0.247, 0.1703, 0.387], ["S", "4e", 0.286, 0.123, 0.722], ["S", "4e", 0.358, 0.684, 0.399], ["S", "4e", 0.381, 0.56, 0.64], ["S", "4e", 0.383, 0.679, 0.062], ["S", "4e", 0.395, 0.703, 0.233], ["S", "4e", 0.411, 0.582, 0.832]]}}, "measured": ["The calculation began from the structure of COD 1525826 (Coste et al., Journal of Solid State Chemistry 162, 195, 2001)."], "notes_on_the_results": {"notes": ["Relaxed K₃Cr₂P₃S₁₂: space group P2_1/c, 80 atoms in the primitive cell, 29.17 Å³ per atom, 1.99 g/cm³", "Neighbours: K1 has 7 S at 3.26 to 3.90 Å [2 more S at 4.15 to 4.18 Å]. K2 has 6 S at 3.24 to 3.45 Å. K3 has 6 S at 3.22 to 3.62 Å [1 more S at 4.24 Å]. Cr1 and Cr2 have 6 S at 2.42 to 2.51 Å [CrS₆ octahedron, angles 81 to 103°]. P1, P2 and P3 have 4 S at 2.00 to 2.13 Å. S1 has 1 P at 2.13 Å, 2 Cr at 2.50 and 2.51 Å and 2 K at 3.62 and 3.90 Å. S2, S3, S9 and S12 have 1 P at 2.06 to 2.07 Å, 1 Cr at 2.43 to 2.46 Å (P–S–Cr 89 to 90°) and 2 K at 3.28 to 3.47 Å. S4 and S5 have 1 P at 2.05 Å and 1 Cr at 2.43 to 2.45 Å (P–S–Cr 87 to 88°). S6 and S7 have 1 P at 2.00 Å and 3 K at 3.22 to 3.41 Å. S8 and S10 have 1 P at 2.06 to 2.07 Å, 1 Cr at 2.42 to 2.44 Å (P–S–Cr 87 to 88°) and 1 K at 3.29 to 3.33 Å. S11 has 1 P at 2.12 Å, 2 Cr at 2.48 and 2.49 Å and 1 K at 3.81 Å. The shortest Cr–Cr distance is 3.66 Å and K–P 3.89 Å.", "DFT ends in this structure both from the starting structure and from a learned potential's guess.", "Formation energy: −0.752 eV per atom, from bcc K (space group Im-3m), Cr's fitted energy, black P (space group Cmce; measured enthalpies usually start from red P or else from white P, which lies higher) and orthorhombic S₈ (space group Fddd).", "Magnetism: undecided, since the lowest states are too close to rank with confidence. One has opposed spins and no net moment, and the results here are for another, which is ferromagnetic, with a net moment of 6.00 μB per formula unit (μ₀M = 0.120 T). The moments within atomic spheres, whose radii are about 0.4 of each atom's shortest bond and so grow with it, are Cr1 2.91, Cr2 2.91, S1 −0.07, S2 −0.03, S3 −0.03, S4 −0.04, S5 −0.04, S8 −0.04, S9 −0.03, S10 −0.04, S11 −0.07 μB.", "No state is clearly lower than this one, of those found from 44 collinear starts. On the structure relaxed from parallel spins, rougher runs with fewer k-points give the states these energies in meV per Cr, by the share of pairs that are opposed: none of Cr1–Cr2 at 3.66 Å, none at 6.24 Å, all of Cr2–Cr2 at 7.56 Å and all of Cr1–Cr2 at 7.95 Å, −0.1; none of Cr1–Cr2 at 3.66 Å, none at 6.24 Å, all of Cr2–Cr2 at 7.56 Å and none of Cr1–Cr2 at 7.95 Å, 0.0; parallel, 0; all of Cr1–Cr2 at 3.66 Å, none at 6.24 Å, all of Cr2–Cr2 at 7.56 Å and none of Cr1–Cr2 at 7.95 Å, +14.4. With the full k-points, and relaxed only where that promised a gain, the best other state lies 0.1 meV per Cr lower. That is within these runs' error, and here parallel spins are shown. The list leaves out further states, from 0.0 up.", "Occupations of the d shells' natural orbitals, out of 1 for each spin, with U = 2.8 eV on Cr: Cr1, majority 0.99 × 3, 0.51, 0.50 and minority 0.26 × 2, 0.07 × 2, 0.04; Cr2, majority 0.99 × 3, 0.51, 0.50 and minority 0.26 × 2, 0.07 × 2, 0.04.", "Band gap (PBE+U): 1.74 eV, direct, at a point near k = (0, 0.33, 0). Both edges belong to the majority spin. The conduction bands are as low at a point near k = (0.13, 0, 0.06), to within 0.01 eV. Here k is in the reciprocal axes of the conventional cell.", "The formation energy rests on energies that were fitted to oxides and halides. In our tests in r²SCAN+U such fitted energies missed the enthalpies of 11 chalcogenides and nitrides of Ti, Cr, Mn, Ce and uranium by 0.05 eV per atom on average, though none was a chalcogenide of Cr or Ce. Several other such compounds missed by 0.25 to 0.8, and crystals like those get no formation energy here."], "on_the_method": {"caveats": ["The formation energy rests on energies that were fitted to oxides and halides. In our tests in r²SCAN+U such fitted energies missed the enthalpies of 11 chalcogenides and nitrides of Ti, Cr, Mn, Ce and uranium by 0.05 eV per atom on average, though none was a chalcogenide of Cr or Ce."]}}, "run_times": {"this_calculation": ["The learned potential PET-OMat, first guess at the structure, which DFT may not use (80 atoms): 22 s on 4 vCPUs (AMD EPYC).", "PBE+U single point, 50 runs: from 14 s (80 atoms, 4 k-points, spin-polarised, light settings) to 1.8 min (80 atoms, 16 k-points, spin-polarised) on 16 vCPUs (AMD EPYC), summing to 25 min.", "PBE+U relaxation, 2 runs (80 atoms, spin-polarised): 72 s (4 k-points, 8 steps) and 82 s (6 k-points, 7 steps) on 16 vCPUs (AMD EPYC).", "PBE+U single point with band energies, 2 runs (80 atoms, 16 k-points, spin-polarised): 2.8 min (bands at 36 k-points) and 5.5 min (bands at 33 k-points) on 16 vCPUs (AMD EPYC).", "Together these used 9.5 vCPU-hours."]}}